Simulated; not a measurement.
{"series": "dissociative adsorption, as the face changes (reaction: B(C₂H₅)₃(g) → B(C₂H₅)₂* + C₂H₅*; crystal: AlN; cover of the other sites: none)", "what_changes": "the face", "about": "These values are gathered from the members' own records, and the series may have further members that aren't given here. A pair of members is compared in the methods that have both. The methods disagree on it if two put it in opposite orders, each by more than any stated margin, and it's otherwise too close to tell if one is within that margin. Signs are counted likewise. A percentage is null where the mean size is within the margin. Agreement between methods doesn't show that they're right.", "quantities": [{"quantity": "the barrier from the lowest earlier minimum on the surface to the saddle, in eV", "methods_and_checks": ["Plane-wave PAW DFT on slabs in VASP 6.6.1, with no zero-point terms. A learned potential proposed the structures, r²SCAN+rVV10 converged them, and any other method is a single point on those. This sort of step missed our check against measurements. Against 3 measured activation energies of hydrides' and HCl's sticking on Si(001) and Ge(001), with zero-point terms added and the lowest of our mechanisms for each, r²SCAN+rVV10 was off by 0.33 eV on average (98% of their mean size), and too low in each. On the same structures the error was 0.26 eV (77%) in HSE06-D3(BJ), 0.21 eV (62%) in rev-vdW-DF2, 0.19 eV (57%) in RPBE. An apparent activation energy of sticking is only a rough measure of the saddle's energy from the gas. These checks, and any counts of repeated searches, are from calculations in our DFT code, another code. On our DFT code's structures for 81 cases, VASP's barriers and energies differed from that code's by a mean 0.016 eV in r²SCAN+rVV10 (1.4% of their mean size), by 0.009 eV or less in HSE06-D3(BJ) and RPBE (under 1%), and by 0.031 eV in rev-vdW-DF2 (3%). In the 38 quickest of 64 cases that were repeated whole, r²SCAN+rVV10's values differed by a median 0.013 eV (1%). But three of those searches ended with another path or site, and had values up to fourfold, or 1.5 eV, apart. RPBE has no dispersion term, so can put a state that dispersion binds, as it does a large adsorbed molecule, far too high. The methods' agreement is therefore also counted without it."], "members": [{"member": "(0001)-2×2 with metal adatoms, at an adatom and the nearest rest atom (bare Al and bare Al)", "r²SCAN+rVV10": 0.72, "HSE06-D3(BJ)": 0.75, "rev-vdW-DF2": 0.71, "RPBE": 0.72}, {"member": "(10-10), at two bonded surface atoms (bare Al and bare N)", "r²SCAN+rVV10": 0.0, "HSE06-D3(BJ)": 0.02, "rev-vdW-DF2": 0.01, "RPBE": 0.0}, {"member": "(11-20), at two bonded surface atoms (bare Al and bare N)", "r²SCAN+rVV10": 0.51, "HSE06-D3(BJ)": 0.58, "rev-vdW-DF2": 0.46, "RPBE": 0.22}], "agreement": {"margin": 0.03, "all methods but RPBE": {"on_each_member's_sign": {"agree": 2, "disagree": 0, "too_close_to_tell": 1}, "on_each_pair's_order": {"agree": 3, "disagree": 0}}, "all methods": {"on_each_member's_sign": {"agree": 2, "disagree": 0, "too_close_to_tell": 1}, "on_each_pair's_order": {"agree": 3, "disagree": 0}}, "HSE06-D3(BJ) against r²SCAN+rVV10": {"on_each_member's_sign": {"agree": 2, "disagree": 0, "too_close_to_tell": 1}, "on_each_pair's_order": {"agree": 3, "disagree": 0}, "mean_difference": 0.04, "mean_absolute_difference_as_percent_of_the_mean_size": 9.8, "mean_absolute_difference_in_changes_between_members_as_percent_of_their_mean_size": 6.9}, "rev-vdW-DF2 against r²SCAN+rVV10": {"on_each_member's_sign": {"agree": 2, "disagree": 0, "too_close_to_tell": 1}, "on_each_pair's_order": {"agree": 3, "disagree": 0}, "mean_difference": -0.0167, "mean_absolute_difference_as_percent_of_the_mean_size": 5.7, "mean_absolute_difference_in_changes_between_members_as_percent_of_their_mean_size": 8.3}, "RPBE against r²SCAN+rVV10": {"on_each_member's_sign": {"agree": 2, "disagree": 0, "too_close_to_tell": 1}, "on_each_pair's_order": {"agree": 3, "disagree": 0}, "mean_difference": -0.0967, "mean_absolute_difference_as_percent_of_the_mean_size": 23.6, "mean_absolute_difference_in_changes_between_members_as_percent_of_their_mean_size": 40.3}}}, {"quantity": "the largest rise on the whole way from the reactants to the products, any desorption included, in eV", "methods_and_checks": ["Plane-wave PAW DFT on slabs in VASP 6.6.1, with no zero-point terms. A learned potential proposed the structures, r²SCAN+rVV10 converged them, and any other method is a single point on those. This sort of step missed our check against measurements. Against 3 measured activation energies of hydrides' and HCl's sticking on Si(001) and Ge(001), with zero-point terms added and the lowest of our mechanisms for each, r²SCAN+rVV10 was off by 0.33 eV on average (98% of their mean size), and too low in each. On the same structures the error was 0.26 eV (77%) in HSE06-D3(BJ), 0.21 eV (62%) in rev-vdW-DF2, 0.19 eV (57%) in RPBE. An apparent activation energy of sticking is only a rough measure of the saddle's energy from the gas. These checks, and any counts of repeated searches, are from calculations in our DFT code, another code. On our DFT code's structures for 81 cases, VASP's barriers and energies differed from that code's by a mean 0.016 eV in r²SCAN+rVV10 (1.4% of their mean size), by 0.009 eV or less in HSE06-D3(BJ) and RPBE (under 1%), and by 0.031 eV in rev-vdW-DF2 (3%). In the 38 quickest of 64 cases that were repeated whole, r²SCAN+rVV10's values differed by a median 0.013 eV (1%). But three of those searches ended with another path or site, and had values up to fourfold, or 1.5 eV, apart. RPBE has no dispersion term, so can put a state that dispersion binds, as it does a large adsorbed molecule, far too high. The methods' agreement is therefore also counted without it."], "members": [{"member": "(0001)-2×2 with metal adatoms, at an adatom and the nearest rest atom (bare Al and bare Al)", "r²SCAN+rVV10": 0.72, "HSE06-D3(BJ)": 0.75, "rev-vdW-DF2": 0.71, "RPBE": 0.99}, {"member": "(10-10), at two bonded surface atoms (bare Al and bare N)", "r²SCAN+rVV10": 0.0, "HSE06-D3(BJ)": 0.02, "rev-vdW-DF2": 0.01, "RPBE": 0.0}, {"member": "(11-20), at two bonded surface atoms (bare Al and bare N)", "r²SCAN+rVV10": 0.51, "HSE06-D3(BJ)": 0.58, "rev-vdW-DF2": 0.46, "RPBE": 0.22}], "agreement": {"margin": 0.03, "all methods but RPBE": {"on_each_member's_sign": {"agree": 2, "disagree": 0, "too_close_to_tell": 1}, "on_each_pair's_order": {"agree": 3, "disagree": 0}}, "all methods": {"on_each_member's_sign": {"agree": 2, "disagree": 0, "too_close_to_tell": 1}, "on_each_pair's_order": {"agree": 3, "disagree": 0}}, "HSE06-D3(BJ) against r²SCAN+rVV10": {"on_each_member's_sign": {"agree": 2, "disagree": 0, "too_close_to_tell": 1}, "on_each_pair's_order": {"agree": 3, "disagree": 0}, "mean_difference": 0.04, "mean_absolute_difference_as_percent_of_the_mean_size": 9.8, "mean_absolute_difference_in_changes_between_members_as_percent_of_their_mean_size": 6.9}, "rev-vdW-DF2 against r²SCAN+rVV10": {"on_each_member's_sign": {"agree": 2, "disagree": 0, "too_close_to_tell": 1}, "on_each_pair's_order": {"agree": 3, "disagree": 0}, "mean_difference": -0.0167, "mean_absolute_difference_as_percent_of_the_mean_size": 5.7, "mean_absolute_difference_in_changes_between_members_as_percent_of_their_mean_size": 8.3}, "RPBE against r²SCAN+rVV10": {"on_each_member's_sign": {"agree": 2, "disagree": 0, "too_close_to_tell": 1}, "on_each_pair's_order": {"agree": 3, "disagree": 0}, "mean_difference": -0.00667, "mean_absolute_difference_as_percent_of_the_mean_size": 45.5, "mean_absolute_difference_in_changes_between_members_as_percent_of_their_mean_size": 77.8}}}, {"quantity": "the saddle's energy from the gas, in eV", "methods_and_checks": ["Plane-wave PAW DFT on slabs in VASP 6.6.1, with no zero-point terms. A learned potential proposed the structures, r²SCAN+rVV10 converged them, and any other method is a single point on those. This sort of step missed our check against measurements. Against 3 measured activation energies of hydrides' and HCl's sticking on Si(001) and Ge(001), with zero-point terms added and the lowest of our mechanisms for each, r²SCAN+rVV10 was off by 0.33 eV on average (98% of their mean size), and too low in each. On the same structures the error was 0.26 eV (77%) in HSE06-D3(BJ), 0.21 eV (62%) in rev-vdW-DF2, 0.19 eV (57%) in RPBE. An apparent activation energy of sticking is only a rough measure of the saddle's energy from the gas. These checks, and any counts of repeated searches, are from calculations in our DFT code, another code. On our DFT code's structures for 81 cases, VASP's barriers and energies differed from that code's by a mean 0.016 eV in r²SCAN+rVV10 (1.4% of their mean size), by 0.009 eV or less in HSE06-D3(BJ) and RPBE (under 1%), and by 0.031 eV in rev-vdW-DF2 (3%). In the 38 quickest of 64 cases that were repeated whole, r²SCAN+rVV10's values differed by a median 0.013 eV (1%). But three of those searches ended with another path or site, and had values up to fourfold, or 1.5 eV, apart. RPBE has no dispersion term, so can put a state that dispersion binds, as it does a large adsorbed molecule, far too high. The methods' agreement is therefore also counted without it."], "members": [{"member": "(0001)-2×2 with metal adatoms, at an adatom and the nearest rest atom (bare Al and bare Al)", "r²SCAN+rVV10": -0.68, "HSE06-D3(BJ)": -0.98, "rev-vdW-DF2": -0.58, "RPBE": 0.99}, {"member": "(10-10), at two bonded surface atoms (bare Al and bare N)", "r²SCAN+rVV10": -2.09, "HSE06-D3(BJ)": -2.36, "rev-vdW-DF2": -1.91, "RPBE": -0.16}, {"member": "(11-20), at two bonded surface atoms (bare Al and bare N)", "r²SCAN+rVV10": -1.71, "HSE06-D3(BJ)": -1.92, "rev-vdW-DF2": -1.55, "RPBE": -0.02}], "agreement": {"margin": 0.03, "all methods but RPBE": {"on_each_member's_sign": {"agree": 3, "disagree": 0}, "on_each_pair's_order": {"agree": 3, "disagree": 0}}, "all methods": {"on_each_member's_sign": {"agree": 1, "disagree": 1, "too_close_to_tell": 1}, "on_each_pair's_order": {"agree": 3, "disagree": 0}}, "HSE06-D3(BJ) against r²SCAN+rVV10": {"on_each_member's_sign": {"agree": 3, "disagree": 0}, "on_each_pair's_order": {"agree": 3, "disagree": 0}, "mean_difference": -0.26, "mean_absolute_difference_as_percent_of_the_mean_size": 17.4, "mean_absolute_difference_in_changes_between_members_as_percent_of_their_mean_size": 6.4}, "rev-vdW-DF2 against r²SCAN+rVV10": {"on_each_member's_sign": {"agree": 3, "disagree": 0}, "on_each_pair's_order": {"agree": 3, "disagree": 0}, "mean_difference": 0.147, "mean_absolute_difference_as_percent_of_the_mean_size": 9.8, "mean_absolute_difference_in_changes_between_members_as_percent_of_their_mean_size": 5.7}, "RPBE against r²SCAN+rVV10": {"on_each_member's_sign": {"agree": 1, "disagree": 1, "too_close_to_tell": 1}, "on_each_pair's_order": {"agree": 3, "disagree": 0}, "mean_difference": 1.76, "mean_absolute_difference_as_percent_of_the_mean_size": 118.1, "mean_absolute_difference_in_changes_between_members_as_percent_of_their_mean_size": 18.4}}}, {"quantity": "the adsorption energy, in eV", "methods_and_checks": ["Plane-wave PAW DFT on slabs in VASP 6.6.1, with no zero-point terms. A learned potential proposed the structures, r²SCAN+rVV10 converged them, and any other method is a single point on those. This sort of step missed our check against measurements. Against 3 measured activation energies of hydrides' and HCl's sticking on Si(001) and Ge(001), with zero-point terms added and the lowest of our mechanisms for each, r²SCAN+rVV10 was off by 0.33 eV on average (98% of their mean size), and too low in each. On the same structures the error was 0.26 eV (77%) in HSE06-D3(BJ), 0.21 eV (62%) in rev-vdW-DF2, 0.19 eV (57%) in RPBE. An apparent activation energy of sticking is only a rough measure of the saddle's energy from the gas. These checks, and any counts of repeated searches, are from calculations in our DFT code, another code. On our DFT code's structures for 81 cases, VASP's barriers and energies differed from that code's by a mean 0.016 eV in r²SCAN+rVV10 (1.4% of their mean size), by 0.009 eV or less in HSE06-D3(BJ) and RPBE (under 1%), and by 0.031 eV in rev-vdW-DF2 (3%). In the 38 quickest of 64 cases that were repeated whole, r²SCAN+rVV10's values differed by a median 0.013 eV (1%). But three of those searches ended with another path or site, and had values up to fourfold, or 1.5 eV, apart. RPBE has no dispersion term, so can put a state that dispersion binds, as it does a large adsorbed molecule, far too high. The methods' agreement is therefore also counted without it."], "members": [{"member": "(0001)-2×2 with metal adatoms, at an adatom and the nearest rest atom (bare Al and bare Al)", "r²SCAN+rVV10": -1.4, "HSE06-D3(BJ)": -1.73, "rev-vdW-DF2": -1.29, "RPBE": 0.27}, {"member": "(10-10), at two bonded surface atoms (bare Al and bare N)", "r²SCAN+rVV10": -2.1, "HSE06-D3(BJ)": -2.38, "rev-vdW-DF2": -1.91, "RPBE": -0.15}, {"member": "(11-20), at two bonded surface atoms (bare Al and bare N)", "r²SCAN+rVV10": -2.22, "HSE06-D3(BJ)": -2.5, "rev-vdW-DF2": -2.01, "RPBE": -0.23}], "agreement": {"margin": 0.03, "all methods but RPBE": {"on_each_member's_sign": {"agree": 3, "disagree": 0}, "on_each_pair's_order": {"agree": 3, "disagree": 0}}, "all methods": {"on_each_member's_sign": {"agree": 2, "disagree": 1}, "on_each_pair's_order": {"agree": 3, "disagree": 0}}, "HSE06-D3(BJ) against r²SCAN+rVV10": {"on_each_member's_sign": {"agree": 3, "disagree": 0}, "on_each_pair's_order": {"agree": 3, "disagree": 0}, "mean_difference": -0.297, "mean_absolute_difference_as_percent_of_the_mean_size": 15.6, "mean_absolute_difference_in_changes_between_members_as_percent_of_their_mean_size": 6.1}, "rev-vdW-DF2 against r²SCAN+rVV10": {"on_each_member's_sign": {"agree": 3, "disagree": 0}, "on_each_pair's_order": {"agree": 3, "disagree": 0}, "mean_difference": 0.17, "mean_absolute_difference_as_percent_of_the_mean_size": 8.9, "mean_absolute_difference_in_changes_between_members_as_percent_of_their_mean_size": 12.2}, "RPBE against r²SCAN+rVV10": {"on_each_member's_sign": {"agree": 2, "disagree": 1}, "on_each_pair's_order": {"agree": 3, "disagree": 0}, "mean_difference": 1.87, "mean_absolute_difference_as_percent_of_the_mean_size": 98.1, "mean_absolute_difference_in_changes_between_members_as_percent_of_their_mean_size": 39.0}}}, {"quantity": "the reaction energy, in eV", "methods_and_checks": ["Plane-wave PAW DFT on slabs in VASP 6.6.1, with no zero-point terms. A learned potential proposed the structures, r²SCAN+rVV10 converged them, and any other method is a single point on those. This sort of step missed our check against measurements. Against 3 measured activation energies of hydrides' and HCl's sticking on Si(001) and Ge(001), with zero-point terms added and the lowest of our mechanisms for each, r²SCAN+rVV10 was off by 0.33 eV on average (98% of their mean size), and too low in each. On the same structures the error was 0.26 eV (77%) in HSE06-D3(BJ), 0.21 eV (62%) in rev-vdW-DF2, 0.19 eV (57%) in RPBE. An apparent activation energy of sticking is only a rough measure of the saddle's energy from the gas. These checks, and any counts of repeated searches, are from calculations in our DFT code, another code. On our DFT code's structures for 81 cases, VASP's barriers and energies differed from that code's by a mean 0.016 eV in r²SCAN+rVV10 (1.4% of their mean size), by 0.009 eV or less in HSE06-D3(BJ) and RPBE (under 1%), and by 0.031 eV in rev-vdW-DF2 (3%). In the 38 quickest of 64 cases that were repeated whole, r²SCAN+rVV10's values differed by a median 0.013 eV (1%). But three of those searches ended with another path or site, and had values up to fourfold, or 1.5 eV, apart. RPBE has no dispersion term, so can put a state that dispersion binds, as it does a large adsorbed molecule, far too high. The methods' agreement is therefore also counted without it."], "members": [{"member": "(0001)-2×2 with metal adatoms, at an adatom and the nearest rest atom (bare Al and bare Al)", "r²SCAN+rVV10": -1.13, "HSE06-D3(BJ)": -1.36, "rev-vdW-DF2": -1.01, "RPBE": 0.5}, {"member": "(10-10), at two bonded surface atoms (bare Al and bare N)", "r²SCAN+rVV10": -2.63, "HSE06-D3(BJ)": -2.9, "rev-vdW-DF2": -2.47, "RPBE": -0.84}, {"member": "(11-20), at two bonded surface atoms (bare Al and bare N)", "r²SCAN+rVV10": -2.45, "HSE06-D3(BJ)": -2.71, "rev-vdW-DF2": -2.25, "RPBE": -0.59}], "agreement": {"margin": 0.03, "all methods but RPBE": {"on_each_member's_sign": {"agree": 3, "disagree": 0}, "on_each_pair's_order": {"agree": 3, "disagree": 0}}, "all methods": {"on_each_member's_sign": {"agree": 2, "disagree": 1}, "on_each_pair's_order": {"agree": 3, "disagree": 0}}, "HSE06-D3(BJ) against r²SCAN+rVV10": {"on_each_member's_sign": {"agree": 3, "disagree": 0}, "on_each_pair's_order": {"agree": 3, "disagree": 0}, "mean_difference": -0.253, "mean_absolute_difference_as_percent_of_the_mean_size": 12.2, "mean_absolute_difference_in_changes_between_members_as_percent_of_their_mean_size": 2.7}, "rev-vdW-DF2 against r²SCAN+rVV10": {"on_each_member's_sign": {"agree": 3, "disagree": 0}, "on_each_pair's_order": {"agree": 3, "disagree": 0}, "mean_difference": 0.16, "mean_absolute_difference_as_percent_of_the_mean_size": 7.7, "mean_absolute_difference_in_changes_between_members_as_percent_of_their_mean_size": 5.3}, "RPBE against r²SCAN+rVV10": {"on_each_member's_sign": {"agree": 2, "disagree": 1}, "on_each_pair's_order": {"agree": 3, "disagree": 0}, "mean_difference": 1.76, "mean_absolute_difference_as_percent_of_the_mean_size": 85.0, "mean_absolute_difference_in_changes_between_members_as_percent_of_their_mean_size": 15.3}}}]}